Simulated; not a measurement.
{"material": "amorphous SiO₂/largely crystalline HfO₂ with an oxide layer of 50% C and 50% Sr", "family": "dipole layers between amorphous silica and largely crystalline hafnia", "design": {"dopant": "C", "codopant": "Sr", "share": 50}, "added_cations_1e14_per_cm2": {"C": 3.63, "Sr": 3.63}, "method": "Learned potentials made this structure. NEP89 quenched the two films, and PET-MAD relaxed them, and then, with every mass set to 25 u, melted the middle of the stack at 5000 K, held it at 3200 K for 4.5 ps, cooled it to 1400 K in 9 ps and then to 100 K, and relaxed it. r²SCAN at 500 eV (PAW, Γ point, dipole correction) then relaxed it for up to 12 steps, towards 0.12 eV/Å. Atoms tagged 0 stayed where the potentials put them, and those tagged 2 moved as one body. The undoped stacks' and crystalline oxides' values were calculated beforehand in the DFT code, with the same PAW files. A threshold shift is the vacuum step of a blank, which is the same stack with a layer of HfO₂, less this stack's. In trials with C alone, no chain of bonds joined the silica to the hafnia in 12 of 16 cells. The shift of such a cell is that of two separate faces with the oxide between them, and not of a bonded gate stack. About half of the carbon was free CO₂.", "check_against_measurements": "This method missed its check: for six elements, differences between mean shifts were 0.32 V off, where 0.25 was allowed and predicting no change gives 0.44. That supports a large change's direction, and not its size. The other quantities are unchecked. No measured shift was compared for C. Measured with Sr alone, in other stacks: the most negative of five caps of unknown dose (Kirsch et al., Applied Physics Letters, 2008), whose shifts were 0.25 to 0.6 V in size (Sivasubramani et al., VLSI Symposium 2007).", "limits": "There is no silicon channel, gate metal or fixed charge, and the layer was put at the interface by hand. The potentials have no explicit long-range electrostatics. PET-MAD's energies favour large dipoles more than r²SCAN's do, so it probably exaggerates differences between layers. The slab's free faces can set its gap. The melt's height is fixed by an assumed volume for each oxide, which the added thickness mostly repeats.", "note": "This is one small glass. Its step scatters from glass to glass by 0.6 to 1.2 V, depending on the layer, so only the mean of many is a prediction. A state's shares are as the DFT code divides it among the atoms, and another division would give other shares.", "zero_of_the_shifts": "The blank only adds HfO₂ to HfO₂, which should shift nothing, yet its vacuum step lies 0.26 ± 0.05 V from that of the stack with no layer, for an unknown cause. So the zero of these shifts is unsure by about that much, and those from the blank were mostly more negative than the measured ones.", "threshold_shift_of_all_cells_V": {"mean": -0.908, "standard_error": 0.102, "cells": 125, "mean_from_the_stack_with_no_layer": -0.639}, "r2SCAN": {"vacuum_step_hafnia_less_silica_eV": -1.802, "slab_gap_eV": 3.743, "highest_filled_state_shares": {"O": 0.96, "Si": 0.04, "Hf": 0.0, "Sr": 0.0, "C": 0.0}, "lowest_empty_state_shares": {"O": 0.4, "Si": 0.0, "Hf": 0.6, "Sr": 0.0, "C": 0.0}, "threshold_shift_V": 0.437, "largest_force_left_eV_per_angstrom": 0.842, "dopants": {"C": {"effective_coordination_number": 2.68, "oxygen_bond_angstrom": 1.255, "share_of_its_oxygens_on_Si": 0.18, "share_of_its_oxygens_on_Hf": 0.45}, "Sr": {"effective_coordination_number": 5.4, "oxygen_bond_angstrom": 2.565, "share_of_its_oxygens_on_Si": 0.27, "share_of_its_oxygens_on_Hf": 0.73}}, "Si_O_Si_bridges": 45, "oxygens_on_one_Si": 7, "O_O_bonds": 0}, "structure_from_the_learned_potentials": {"cell_angstrom": [10.5, 10.5, 30.0], "elements": "O O O O O Si Si O Si Si Si Si O O O O O O Si O O O Si O Si Si O Si Si O O O O O O Si O O O O Si O O O O Si Si Si O O O Si Si Si O O O O O O O Si O O O Si O O Si Si O O Hf O O O Hf Hf O O O O Hf O O Hf O O Hf O Hf O O O Hf O O O O O Hf Hf O O O O O O O Hf O O O O O O O Hf Hf Hf Hf O O O O O Hf O O Hf Hf O O Hf Hf O O Hf Hf O Hf Hf O O O Sr O O O O Sr O C O O O Sr C C O C Sr O O", "tags": "00011101110100101100001110110011101000110001010010101100001001111000111112211211212111211122221112222112222221121112112221112222221211211211122111111111111111111111", "positions_angstrom": [[0.65, 7.372, 8.815], [7.923, 1.244, 9.044], [8.606, 9.774, 6.031], [2.505, 5.984, 14.233], [0.258, 9.489, 10.658], [7.831, 6.652, 10.211], [7.054, 9.508, 6.474], [6.436, 6.754, 11.051], [8.233, 2.786, 9.349], [5.781, 5.42, 11.769], [3.577, 5.791, 7.406], [1.474, 0.074, 10.534], [9.646, 9.429, 8.339], [1.666, 3.479, 5.479], [8.822, 7.939, 10.322], [0.365, 2.667, 7.577], [9.012, 3.237, 12.663], [4.704, 4.778, 10.687], [6.63, 6.561, 7.209], [2.725, 1.775, 7.1], [2.504, 6.864, 6.807], [7.392, 6.573, 8.654], [2.208, 2.561, 11.916], [9.857, 2.009, 14.686], [6.54, 1.905, 14.23], [6.426, 0.661, 8.781], [5.657, 0.698, 10.228], [8.252, 3.99, 11.386], [10.016, 9.482, 6.77], [9.395, 3.806, 5.706], [9.435, 3.045, 10.355], [8.745, 5.445, 10.744], [2.756, 9.77, 11.098], [0.58, 0.2, 6.587], [5.174, 2.043, 15.252], [1.262, 1.297, 7.59], [8.175, 3.65, 8.019], [7.003, 2.709, 5.78], [7.077, 3.332, 10.358], [2.187, 3.708, 10.753], [0.353, 3.848, 6.43], [1.536, 0.612, 9.019], [5.041, 6.431, 7.498], [3.684, 1.913, 11.662], [3.737, 4.37, 6.66], [3.396, 9.552, 12.592], [5.783, 1.675, 6.089], [3.136, 2.977, 6.095], [7.404, 0.592, 14.405], [4.432, 2.27, 5.362], [1.877, 3.03, 13.419], [7.929, 3.869, 6.433], [3.113, 4.999, 10.401], [8.973, 3.358, 14.263], [6.676, 9.743, 8.046], [6.801, 7.912, 6.304], [5.627, 1.62, 7.724], [6.175, 0.134, 5.647], [4.822, 5.76, 13.049], [0.434, 5.36, 7.047], [0.163, 8.031, 6.354], [10.122, 8.464, 9.534], [7.437, 3.178, 14.767], [7.012, 4.624, 12.385], [1.148, 1.318, 11.542], [0.928, 6.899, 7.26], [2.892, 5.455, 8.837], [7.207, 5.324, 6.322], [5.094, 1.135, 11.702], [3.389, 6.463, 12.916], [2.632, 6.104, 11.533], [3.644, 8.022, 12.951], [3.292, 2.206, 19.146], [1.56, 0.157, 22.625], [10.305, 8.263, 24.635], [1.684, 6.601, 18.78], [6.504, 2.579, 19.281], [3.308, 1.574, 23.109], [8.472, 1.764, 18.954], [10.099, 4.344, 19.956], [6.809, 0.204, 24.58], [5.065, 1.052, 19.007], [10.306, 6.822, 23.112], [6.309, 2.444, 17.147], [3.406, 1.267, 20.955], [0.121, 2.566, 19.114], [5.056, 7.937, 22.821], [4.74, 3.694, 19.621], [3.326, 7.608, 18.31], [10.222, 1.331, 20.923], [5.057, 9.41, 24.21], [8.568, 5.409, 22.626], [3.307, 0.205, 24.581], [8.554, 7.935, 22.824], [4.901, 10.304, 20.547], [9.269, 9.311, 19.641], [6.74, 9.514, 20.346], [6.803, 8.263, 24.638], [5.057, 2.688, 22.818], [6.808, 5.453, 24.581], [5.057, 4.16, 24.209], [1.464, 5.477, 20.438], [6.564, 7.112, 15.576], [10.31, 5.454, 24.585], [3.307, 5.455, 24.583], [3.308, 8.265, 24.636], [8.568, 0.157, 22.626], [1.559, 5.407, 22.626], [10.309, 0.203, 24.583], [1.028, 3.059, 15.298], [2.613, 9.087, 17.215], [8.557, 2.686, 22.823], [7.112, 4.313, 20.049], [10.368, 6.666, 21.035], [3.342, 6.221, 20.911], [1.556, 7.935, 22.825], [10.386, 9.831, 15.431], [1.886, 10.055, 15.672], [3.306, 6.825, 23.11], [6.805, 6.824, 23.112], [1.557, 9.41, 24.211], [5.128, 6.766, 18.77], [6.745, 1.512, 20.995], [1.58, 1.203, 18.807], [5.062, 0.161, 22.625], [10.309, 3.013, 24.633], [8.558, 9.409, 24.211], [6.805, 3.014, 24.634], [1.56, 2.686, 22.821], [1.56, 4.159, 24.21], [8.625, 5.603, 20.48], [3.309, 3.013, 24.635], [8.565, 6.521, 18.718], [5.237, 5.555, 20.352], [6.806, 1.576, 23.11], [0.082, 3.16, 17.253], [9.391, 8.622, 13.843], [8.56, 4.159, 24.21], [7.62, 8.278, 18.97], [6.861, 6.713, 20.973], [8.47, 0.372, 20.53], [10.308, 1.572, 23.109], [5.058, 5.41, 22.624], [3.6, 8.978, 19.847], [10.479, 7.61, 15.543], [1.267, 9.791, 20.334], [1.998, 4.848, 16.048], [7.472, 9.222, 17.395], [5.121, 8.923, 15.674], [3.326, 6.618, 16.237], [10.168, 5.74, 17.01], [4.842, 10.262, 12.541], [2.65, 5.829, 15.544], [1.95, 3.649, 19.672], [1.879, 1.412, 15.965], [9.893, 4.483, 14.928], [9.317, 0.406, 12.774], [10.037, 8.586, 14.895], [5.863, 8.03, 15.623], [2.425, 10.053, 13.78], [5.171, 2.365, 16.531], [8.494, 0.695, 16.539], [6.064, 2.006, 12.679], [4.072, 2.577, 17.095]]}, "structure_after_r2SCAN": {"cell_angstrom": [10.5, 10.5, 30.0], "elements": "O O O O O Si Si O Si Si Si Si O O O O O O Si O O O Si O Si Si O Si Si O O O O O O Si O O O O Si O O O O Si Si Si O O O Si Si Si O O O O O O O Si O O O Si O O Si Si O O Hf O O O Hf Hf O O O O Hf O O Hf O O Hf O Hf O O O Hf O O O O O Hf Hf O O O O O O O Hf O O O O O O O Hf Hf Hf Hf O O O O O Hf O O Hf Hf O O Hf Hf O O Hf Hf O Hf Hf O O O Sr O O O O Sr O C O O O Sr C C O C Sr O O", "tags": "00011101110100101100001110110011101000110001010010101100001001111000111112211211212111211122221112222112222221121112112221112222221211211211122111111111111111111111", "positions_angstrom": [[0.65, 7.372, 8.815], [7.923, 1.244, 9.044], [8.606, 9.774, 6.031], [2.641, 5.851, 14.21], [0.295, 9.499, 10.653], [7.872, 6.683, 10.185], [7.054, 9.508, 6.474], [6.501, 6.825, 11.048], [8.243, 2.782, 9.338], [5.832, 5.498, 11.74], [3.577, 5.791, 7.406], [1.512, 0.074, 10.52], [9.646, 9.429, 8.339], [1.666, 3.479, 5.479], [8.852, 7.965, 10.319], [0.365, 2.667, 7.577], [9.082, 3.321, 12.622], [4.753, 4.834, 10.682], [6.63, 6.561, 7.209], [2.725, 1.775, 7.1], [2.504, 6.864, 6.807], [7.392, 6.573, 8.654], [2.268, 2.564, 11.898], [9.924, 2.094, 14.644], [6.655, 1.956, 14.1], [6.426, 0.661, 8.781], [5.65, 0.668, 10.203], [8.284, 4.026, 11.35], [10.016, 9.482, 6.77], [9.395, 3.806, 5.706], [9.457, 3.027, 10.332], [8.78, 5.466, 10.706], [2.809, 9.779, 11.051], [0.58, 0.2, 6.587], [5.277, 2.066, 15.093], [1.262, 1.297, 7.59], [8.175, 3.65, 8.019], [7.003, 2.709, 5.78], [7.102, 3.354, 10.342], [2.265, 3.705, 10.737], [0.353, 3.848, 6.43], [1.536, 0.612, 9.019], [5.041, 6.431, 7.498], [3.732, 1.891, 11.67], [3.737, 4.37, 6.66], [3.413, 9.6, 12.561], [5.783, 1.675, 6.089], [3.136, 2.977, 6.095], [7.524, 0.648, 14.257], [4.432, 2.27, 5.362], [1.938, 3.044, 13.387], [7.929, 3.869, 6.433], [3.156, 5.017, 10.393], [9.056, 3.446, 14.222], [6.676, 9.743, 8.046], [6.801, 7.912, 6.304], [5.627, 1.62, 7.724], [6.175, 0.134, 5.647], [4.918, 5.956, 13.007], [0.434, 5.36, 7.047], [0.163, 8.031, 6.354], [10.15, 8.479, 9.531], [7.501, 3.247, 14.654], [7.038, 4.662, 12.349], [1.197, 1.332, 11.515], [0.928, 6.899, 7.26], [2.892, 5.455, 8.837], [7.207, 5.324, 6.322], [5.134, 1.109, 11.676], [3.42, 6.512, 12.907], [2.688, 6.12, 11.524], [3.427, 8.084, 13.049], [3.494, 2.241, 18.926], [1.814, 0.14, 22.374], [10.558, 8.246, 24.384], [1.95, 6.749, 18.579], [6.733, 2.582, 19.069], [3.562, 1.557, 22.857], [8.658, 1.731, 18.728], [10.373, 4.276, 19.988], [7.063, 0.187, 24.329], [5.266, 1.073, 18.752], [10.56, 6.805, 22.86], [6.456, 2.466, 16.951], [3.662, 1.317, 20.734], [0.333, 2.576, 18.966], [5.31, 7.92, 22.57], [4.977, 3.711, 19.43], [3.674, 7.634, 18.104], [10.426, 1.255, 20.682], [5.311, 9.393, 23.959], [8.822, 5.392, 22.375], [3.561, 0.188, 24.33], [8.808, 7.918, 22.573], [5.122, 10.348, 20.308], [9.393, 9.263, 19.31], [6.919, 9.485, 20.101], [7.057, 8.246, 24.387], [5.31, 2.671, 22.567], [7.062, 5.436, 24.329], [5.311, 4.143, 23.958], [1.715, 5.519, 20.176], [7.662, 6.814, 15.055], [10.564, 5.437, 24.334], [3.561, 5.438, 24.332], [3.562, 8.248, 24.385], [8.822, 0.14, 22.375], [1.813, 5.39, 22.375], [10.563, 0.186, 24.332], [1.116, 3.06, 15.282], [3.154, 9.128, 16.956], [8.811, 2.669, 22.572], [7.364, 4.326, 19.796], [10.627, 6.715, 20.773], [3.618, 6.218, 20.643], [1.81, 7.918, 22.574], [10.506, 10.01, 15.503], [2.083, 10.068, 15.593], [3.559, 6.808, 22.859], [7.058, 6.807, 22.86], [1.811, 9.393, 23.96], [5.557, 6.897, 18.608], [6.948, 1.477, 20.749], [1.787, 1.202, 18.654], [5.316, 0.144, 22.374], [10.563, 2.996, 24.382], [8.811, 9.392, 23.959], [7.059, 2.997, 24.383], [1.814, 2.668, 22.57], [1.813, 4.142, 23.959], [8.906, 5.598, 20.235], [3.563, 2.996, 24.384], [8.819, 6.51, 18.474], [5.516, 5.537, 20.152], [7.06, 1.559, 22.859], [0.193, 3.257, 17.161], [9.768, 8.839, 13.736], [8.814, 4.142, 23.959], [7.609, 8.125, 18.724], [7.143, 6.702, 20.751], [8.674, 0.295, 20.256], [10.562, 1.555, 22.858], [5.312, 5.393, 22.373], [3.828, 8.998, 19.648], [11.357, 8.006, 15.162], [1.428, 9.687, 20.087], [2.124, 4.836, 16.065], [7.476, 9.037, 17.13], [5.815, 8.234, 14.878], [3.627, 6.475, 16.15], [10.369, 6.106, 16.618], [4.901, 10.219, 12.498], [2.846, 5.739, 15.507], [2.181, 3.714, 19.362], [2.003, 1.432, 15.929], [9.971, 4.59, 14.85], [9.391, 0.632, 12.575], [10.482, 8.878, 14.737], [6.741, 7.537, 14.979], [2.499, 10.303, 13.69], [5.313, 2.427, 16.355], [8.497, 0.577, 16.413], [6.148, 2.008, 12.565], [4.227, 2.703, 16.919]]}, "run_times": ["melt and quench of 2 cells with the learned potential PET-MAD, 64 runs (164 atoms): 3,120 to 6,365 s each on 4 vCPUs (AMD EPYC, Intel Xeon).", "r²SCAN relaxation, 126 runs (164 atoms): 110 to 1,113 s each on 16 vCPUs (AMD EPYC, Intel Xeon).", "HSE06 single point, 4 runs (164 atoms): 417 to 576 s each on 16 vCPUs (AMD EPYC)."]}